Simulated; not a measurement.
{"formula": "Al7Te10", "space_group": "R32", "property": "Pockels effect", "method": {"name": "r²SCAN perturbation theory for χ⁽²⁾, the Raman tensors and the Born charges, and r²SCAN+rVV10 finite displacements for the vibrations at Γ, in a clamped cell at 0 K and at low optical frequency", "program": "The DFT code, with our own scripts for combining those by Veithen, Gonze and Ghosez's formula", "known_error": "In our tests on ten bulk crystals with gaps over 1.5 eV in r²SCAN, a main entry was typically 16% from the measured one and 0.6 to 1.3 times it, but three or four times off against films of AlN and GaN, and other entries were rougher."}, "notes": ["r is in Voigt's notation, with x along a and z along c. Symmetry gives the entries that aren't listed, and all change sign in the inverted crystal.", "Each largest value is over all polarisations of the light and directions of the field. The field's sense, which isn't given, is the one that makes r positive, and its parts' signs follow that.", "A field E changes the refractive index n by −n³rE/2.", "The values leave out spin–orbit coupling.", "The remaining notes are on the crystal's structure and ground state.", "The gap in r²SCAN+rVV10 is typically 20 to 30% too narrow, by our tests."], "values": {"largest_r_pm_per_V": 0.86, "largest_n3r_pm_per_V": 15.6, "largest_n3r_over_the_permittivity_along_the_field_pm_per_V": 1.77, "of_the_largest_r": {"light_polarised": "at θ = 71° from z and φ = 30° from x", "field": "along b", "electrons_part_pm_per_V": 0.72, "ions_part_pm_per_V": 0.14, "clamped_permittivity_along_the_field": 8.8, "vibrations_that_give_most": [{"frequency_cm-1": 59, "part_pm_per_V": 0.31, "kinetic_energy": "91% on Te"}, {"frequency_cm-1": 260, "part_pm_per_V": -0.19, "kinetic_energy": "84% on Al and 16% on Te"}]}, "r_pm_per_V": {"r11": -0.76, "r41": -0.29}, "electrons_parts_pm_per_V": {"r11": -0.8, "r41": 0.0}, "ions_parts_pm_per_V": {"r11": 0.04, "r41": -0.29}, "refractive_indices_for_light_polarised": {"across c": 2.617, "along c": 2.691}}, "structure": {"cell": {"a": 14.497, "c": 18.019}, "sites": [["Al", "6c", 0, 0, 0.0717], ["Al", "18f", 0.0048, 0.5905, 0.7487], ["Al", "18f", 0.0783, 0.8847, 0.2698], ["Te", "6c", 0, 0, 0.3294], ["Te", "9d", 0.4152, 0, 0], ["Te", "9e", 0.8255, 0, 0.5], ["Te", "18f", 0.0319, 0.5647, 0.3938], ["Te", "18f", 0.0574, 0.1919, 0.1289]], "relaxed_in": "r²SCAN+rVV10", "starting_structure": "a calculated one from the Materials Project"}, "ground_state": {"method": "r²SCAN+rVV10", "program": "dft", "energy_above_hull_meV_per_atom": 0, "magnetic_order": "none"}, "notes_on_the_results": {"notes": ["The electrons' response keeps r²SCAN's own gap, which is about 1.8 eV on its k-mesh, though a mesh can miss the band edges. The cell is clamped, as above its acoustic resonances, so the part that a piezoelectric strain adds is left out.", "The product n³r is largest for about the same light and field as r.", "The ratio of n³r to the clamped permittivity along the field is largest for about the same light and field as r."]}, "run_times": {"this_property": ["r²SCAN DFPT Raman tensors and χ⁽²⁾ with their ground state (34 atoms, 3×3×3 k-mesh, 4×4×4 k-mesh for the density and further k-points of its own for the field's response): 15 min on 16 vCPUs (AMD EPYC).", "r²SCAN+rVV10 finite-difference Γ-point phonons with their ground state (34 atoms, 3×3×3 k-mesh): 27 s on one H100 GPU.", "r²SCAN DFPT permittivity and Born charges with their ground state (34 atoms, 3×3×3 k-mesh, further k-points of its own for the field's response): 96 s on 16 vCPUs (AMD EPYC).", "Together these used 4.4 vCPU-hours and 27 s of an H100."]}}